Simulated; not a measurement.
{"formula": "C11H11N3", "space_group": "C2", "property": "electric field gradients and quadrupole couplings", "method": {"name": "r²SCAN+rVV10", "program": "dft", "known_error": "In our tests on 74 crystals, 83 quadrupole couplings of various elements lay typically 10% from the measured ones, and within 25% four times in five, though small ones can be far off."}, "notes": ["The gradients are for atoms at rest. Vzz is the tensor's principal value of largest size. A coupling is the size of eQVzz/h, for the isotope's tabulated quadrupole moment Q (Stone, IAEA, INDC(NDS)-0833, 2021). A site's number counts its element's sites in the structure's order.", "Our tests had no ²H, and no ¹⁴N in a molecule. Where water or a CH₃, NH₃ or NH₄ group turns, a measured coupling is an average, and can be far smaller.", "The remaining notes are on the crystal's structure and ground state.", "In a crystal of molecules, the gap in r²SCAN+rVV10 was typically 35 to 45% narrower than by G₀W₀ in our tests."], "values": {"sites": {"C1": {"Vzz_1e21_V_per_m2": 1.84, "asymmetry": 0.37}, "C2": {"Vzz_1e21_V_per_m2": -2.83, "asymmetry": 0.75}, "C3": {"Vzz_1e21_V_per_m2": -2.48, "asymmetry": 0.05}, "C4": {"Vzz_1e21_V_per_m2": 2.83, "asymmetry": 0.19}, "C5": {"Vzz_1e21_V_per_m2": -1.78, "asymmetry": 0.23}, "C6": {"Vzz_1e21_V_per_m2": 1.49, "asymmetry": 0.11}, "C7": {"Vzz_1e21_V_per_m2": -2.22, "asymmetry": 0.52}, "C8": {"Vzz_1e21_V_per_m2": 3.11, "asymmetry": 0.2}, "C9": {"Vzz_1e21_V_per_m2": 2.22, "asymmetry": 0.17}, "C10": {"Vzz_1e21_V_per_m2": 2.77, "asymmetry": 0.11}, "C11": {"Vzz_1e21_V_per_m2": 2.17, "asymmetry": 0.19}, "H1": {"Vzz_1e21_V_per_m2": 3.72, "asymmetry": 0.16, "isotope": "2H", "quadrupole_coupling_size_MHz": 0.257, "highest_NQR_line_MHz": 0.203}, "H2": {"Vzz_1e21_V_per_m2": 2.89, "asymmetry": 0.09, "isotope": "2H", "quadrupole_coupling_size_MHz": 0.2, "highest_NQR_line_MHz": 0.154}, "H3": {"Vzz_1e21_V_per_m2": 3.62, "asymmetry": 0.15, "isotope": "2H", "quadrupole_coupling_size_MHz": 0.25, "highest_NQR_line_MHz": 0.197}, "H4": {"Vzz_1e21_V_per_m2": 2.92, "asymmetry": 0.08, "isotope": "2H", "quadrupole_coupling_size_MHz": 0.202, "highest_NQR_line_MHz": 0.155}, "H5": {"Vzz_1e21_V_per_m2": 3.34, "asymmetry": 0.13, "isotope": "2H", "quadrupole_coupling_size_MHz": 0.231, "highest_NQR_line_MHz": 0.181}, "H6": {"Vzz_1e21_V_per_m2": 2.91, "asymmetry": 0.06, "isotope": "2H", "quadrupole_coupling_size_MHz": 0.201, "highest_NQR_line_MHz": 0.154}, "H7": {"Vzz_1e21_V_per_m2": 3.04, "asymmetry": 0.06, "isotope": "2H", "quadrupole_coupling_size_MHz": 0.21, "highest_NQR_line_MHz": 0.161}, "H8": {"Vzz_1e21_V_per_m2": 2.89, "asymmetry": 0.07, "isotope": "2H", "quadrupole_coupling_size_MHz": 0.2, "highest_NQR_line_MHz": 0.153}, "H9": {"Vzz_1e21_V_per_m2": 2.64, "asymmetry": 0.07, "isotope": "2H", "quadrupole_coupling_size_MHz": 0.182, "highest_NQR_line_MHz": 0.14}, "H10": {"Vzz_1e21_V_per_m2": 2.84, "asymmetry": 0.07, "isotope": "2H", "quadrupole_coupling_size_MHz": 0.196, "highest_NQR_line_MHz": 0.151}, "H11": {"Vzz_1e21_V_per_m2": 2.92, "asymmetry": 0.06, "isotope": "2H", "quadrupole_coupling_size_MHz": 0.202, "highest_NQR_line_MHz": 0.154}, "N1": {"Vzz_1e21_V_per_m2": -8.44, "asymmetry": 0.23, "Vzz_axis": "at 77° to the line to its nearest atom, an H", "isotope": "14N", "quadrupole_coupling_size_MHz": 4.17, "highest_NQR_line_MHz": 3.37}, "N2": {"Vzz_1e21_V_per_m2": -4.77, "asymmetry": 0.25, "Vzz_axis": "at 89° to the line to its nearest atom, an H", "isotope": "14N", "quadrupole_coupling_size_MHz": 2.36, "highest_NQR_line_MHz": 1.92}, "N3": {"Vzz_1e21_V_per_m2": -8.96, "asymmetry": 0.04, "Vzz_axis": "at 57° to its shortest bond (to C)", "isotope": "14N", "quadrupole_coupling_size_MHz": 4.43, "highest_NQR_line_MHz": 3.37}}}, "structure": {"cell": {"a": 17.85, "b": 5.444, "c": 11.28, "beta": 124.52}, "sites": [["C", "4c", 0.0813, 0, 0.4228], ["C", "4c", 0.0841, 0.0491, 0.3035], ["C", "4c", 0.0892, 0.4671, 0.7887], ["C", "4c", 0.1202, 0.1626, 0.5376], ["C", "4c", 0.1283, 0.2648, 0.3019], ["C", "4c", 0.1423, 0.6776, 0.831], ["C", "4c", 0.1478, 0.5253, 0.0217], ["C", "4c", 0.1612, 0.484, 0.1572], ["C", "4c", 0.1628, 0.3764, 0.5363], ["C", "4c", 0.167, 0.4255, 0.4193], ["C", "4c", 0.1792, 0.7152, 0.9777], ["H", "4c", 0.0241, 0.7307, 0.1939], ["H", "4c", 0.0479, 0.8341, 0.4235], ["H", "4c", 0.0617, 0.9238, 0.1179], ["H", "4c", 0.0477, 0.3787, 0.6851], ["H", "4c", 0.0626, 0.222, 0.9071], ["H", "4c", 0.1172, 0.1224, 0.6289], ["H", "4c", 0.1527, 0.7902, 0.7628], ["H", "4c", 0.1932, 0.5036, 0.6261], ["H", "4c", 0.2029, 0.6205, 0.2405], ["H", "4c", 0.2004, 0.592, 0.4196], ["H", "4c", 0.2228, 0.8637, 0.045], ["N", "4c", 0.0396, 0.9034, 0.1824], ["N", "4c", 0.0932, 0.3772, 0.9045], ["N", "4c", 0.1238, 0.2989, 0.1758]], "relaxed_in": "r²SCAN+rVV10", "starting_structure": "a measured one from the Crystallography Open Database"}, "ground_state": {"method": "r²SCAN+rVV10", "program": "dft", "energy_above_hull_meV_per_atom": 181, "magnetic_order": "none"}, "notes_on_the_results": {"notes": ["By Löwdin's projections, N1's p orbital along the axis of Vzz holds 1.71 electrons, and the two across it 1.27 each on average; N2's p orbital along the axis of Vzz holds 1.51 electrons, and the two across it 1.25 each on average; N3's p orbital along the axis of Vzz holds 1.61 electrons, and the two across it 1.17 each on average. These counts move charge from anions to cations, so they compare only between sites with like neighbours, and to about 0.03 electron. In our tests such counts followed large changes of a gradient, but not always those of about 10%."]}, "run_times": {"this_property": ["r²SCAN+rVV10 single point with electric field gradients (50 atoms, 108 k-points): 26 s on 16 vCPUs (AMD EPYC).", "r²SCAN+rVV10 single point (50 atoms, 108 k-points): 47 s on 16 vCPUs (AMD EPYC).", "Together these used 19 vCPU-minutes."]}}